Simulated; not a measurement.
{"subject": "Diffusion of one Cu adatom on Rh(111) with a quarter monolayer of I", "series": ["Adatoms on Rh(111) with a quarter monolayer of I, in which the adatom changes", "Cu adatoms on Rh(111), with a quarter monolayer of an adsorbate, in which the adsorbate changes"], "substrate": "The cell has Rh₆₄I₄ and one adatom, in 10.69 × 10.69 Å at 60°, and is 23.9 Å high. It was cut from the fcc crystal (a = 3.780 Å in PBEsol), with close-packed rows along x, and its lowest 32 atoms are held. The added element's arrangement is a chosen model, p(2×2) and begun in the fcc hollows, and wasn't compared with others, such as mixed, clustered or misfitted ones. The clean slab was relaxed in each semilocal method, also from one random shake, which found nothing lower by over 0.02 eV. No other reconstruction was tried, whatever the real face does.", "method": {"PBEsol": "Plane-wave PAW in the DFT code, with a cutoff of 420 eV (the middle of a smooth one), 3 × 3 k-points centred on Γ, Gaussian smearing of 0.15 eV extrapolated to zero, and a dipole correction. Sites and saddles were run without spin, unless a test of each found a lower magnetic state. Each site and saddle is converged to 0.03 eV/Å on DFT's own forces, and each saddle's DFT curvature along its path is negative or nearly zero, unless a doubt says otherwise. Forces had an SCF tolerance of 1e-6 eV an atom, which is looser than the default. Each energy had the default, and the program's search for lower electronic states. In a magnetic slab that search keeps the order of the slab's moments.", "r²SCAN+rVV10": "Converged in the same way at its own lattice constant (+0.2%), with a cutoff of 450 eV. Its points began at PBEsol's, and it had no search of its own for other sites or paths.", "RPBE": "Converged in the same way at its own lattice constant (+1.9%), with a cutoff of 420 eV. Its points began at PBEsol's, and it had no search of its own for other sites or paths.", "search": "The learned potential PET-MAD-S v1.6.0 and then PET-OMAD-S v1.0.0, corrected to this case's 203 PBEsol points, proposed the structures. From 9 unlike places it found 37 sites and traced 204 paths between sites. Exchange with the surface's atoms isn't covered. Every energy here is DFT's, but which sites a saddle joins, and the stability of each point in other directions, rest on that corrected potential.", "left_out": "The energies have no zero-point or thermal part, and no spin–orbit coupling. The cell is neutral, and the surface has no defects but those named."}, "known_errors": ["No measurement on a strained, capped, alloyed or partly covered metal was compared. Against 87 measured barriers on flat faces, mostly of metals, r²SCAN+rVV10's median error is 26% (0.08 eV), more often too high than too low, which misses our mark of 20%. Between cases that share an adatom or a substrate and differ by over 0.1 eV, it has the right order in 169 of 186 pairs, with a mean error of 47% of the mean difference. The measurements have errors too, and those of different laboratories sometimes differ severalfold. On the 67 that all three have, the median errors are 25% in r²SCAN+rVV10, 26% in PBEsol and 19% in RPBE.", "Against 26 measured adsorption energies of metal atoms, nearly all on metals, r²SCAN+rVV10's median error is 26% (0.53 eV; always guessing the measured median gives 15%), and it binds too strongly in 21. That misses our mark of 10%.", "A harder search from other starts, begun on another potential, was made for 24 random cases of this sort. It changed none of 31 barriers by over 0.03 eV, and 2 more had a value in only one of the searches. Rearranged structures are only met by chance, and it met one over 0.1 eV below the usual search's lowest in 1 of those cases. In one its lowest site was 1.6 eV (20%) higher.", "In 15 random cases on flat metals, two more layers with a finer k-mesh and more vacuum changed barriers by a mean of 0.01 eV (2% of their mean size) and at most 0.03 eV, and adsorption energies by a mean of 0.04 eV (1% or less of their mean size) and at most 0.14 eV. In 1 case the larger cell gave no barrier. In one more the two cells' lowest sites were unlike structures, 2.8 eV apart.", "In 11 random cases on flat metals, a wider cell changed barriers by a mean of 0.01 eV (3% of their mean size) and at most 0.07 eV, and adsorption energies by a mean of 0.04 eV (1% of their mean size) and at most 0.11 eV. In one more the two cells' lowest sites were unlike structures, 1.1 eV apart."], "meanings": "An adsorption energy is from the clean slab and the free atom, and is negative where the atom binds. A barrier for hopping is the highest saddle on the lowest route that was found from the adatom's lowest site to a copy of it, less that site's energy. A structure counts as rearranged, and not as a site, if an atom of the slab has left its place, or if the adatom lies over 2 Å below where it would touch the slab from above (by covalent radii). The capping I isn't counted in that height, so a site may lie between the caps or under them. At a site the I may have moved to the next hollow, but not off the slab.", "doubts": ["Some of these results are doubtful; see the notes after them."], "energies_eV": {"barrier for hopping, in the easiest direction": {"PBEsol": 0.238, "r²SCAN+rVV10": 0.133}, "adsorption energy": {"PBEsol": -3.403, "r²SCAN+rVV10": -3.325, "RPBE": -2.257}}, "not_found": ["The barrier for hopping in the easiest direction isn't given in RPBE, as another site is lower there, from which no route was traced."], "agreement_between_methods": ["The barrier for hopping spans 0.105 eV among these 2 methods, or 57% of their mean size.", "The adsorption energy spans 1.146 eV among these 3 methods, or 38% of their mean size.", "They agree on the sign of each energy that more than one of them gives."], "rates_per_second": {"about": "At 25, 100, 250 and 400 °C, for crossing one copy of that saddle from the site that its barrier counts from, by transition-state theory with no tunnelling or recrossing. The prefactors haven't been checked against measurements, and an error of 0.1 eV in a barrier changes a rate 49-fold at 25 °C and 5.6-fold at 400 °C.", "hopping, in the easiest direction": {"prefactor": "6.2e12, 7.8e12, 1.1e13, 1.4e13 (assumed to be kT/h, so these rates may be tenfold off or more)", "note": "The barrier is under 3 kT from 250 °C in r²SCAN+rVV10. The motion is then no longer by separate hops, and the rate is only a scale.", "PBEsol": "5.9e8, 4.7e9, 5.6e10, 2.3e11", "r²SCAN+rVV10": "3.5e10, 1.2e11, 5.7e11, 1.4e12", "fastest_over_slowest": "60, 26, 10, 6.1"}}, "routes_in_PBEsol": {"barrier for hopping, in the easiest direction": "Routes of this height span the whole plane. On the corrected potential one of them has 6 moves, of 1.5, 0.1, 1.5, 1.5, 0.1 and 1.5 Å, and advances by (-5.3, 0.0) Å. A move of under 0.3 Å is the surface's own rearrangement, such as a dimer's flip. At its highest saddle it is mostly the surface's atoms that move."}, "sites_and_saddles_in_PBEsol": {"lowest site": {"nearest_neighbours_A": "3 Rh at 2.58, 3 I at 2.64", "height_over_the_clean_slab's_outermost_atom_A": -0.08, "most_displaced_atom_of_the_slab": "I, by 1.59 Å, with its neighbours 1 Cu at 2.64, 1 Rh at 2.68, 1 Rh at 2.70, 1 Rh at 2.74 Å", "adatom's_Bader_charge_e": 0.26, "adatom's_Hirshfeld_moment_muB": 0.0, "change_in_the_work_function_eV": -0.02, "atoms_around_the_adatom_A": "Cu 0.00 0.00 0.00; Rh 0.01 -1.57 -2.04; Rh 1.36 0.80 -2.04; Rh -1.37 0.78 -2.04; I -1.28 2.30 0.19; I -1.35 -2.26 0.19; I 2.64 -0.04 0.19; Rh 2.66 -1.55 -2.02; Rh -2.68 -1.52 -2.02; Rh 0.01 3.08 -2.02; Rh 0.00 0.00 -4.20"}, "saddle of the hop": {"energy_over_the_lowest_site_eV": 0.238, "nearest_neighbours_A": "2 Rh at 2.53, 1 Rh at 2.57, 2 I at 2.62", "height_over_the_clean_slab's_outermost_atom_A": -0.13, "most_displaced_atom_of_the_slab": "I, by 0.78 Å", "adatom's_Bader_charge_e": 0.25, "adatom's_Hirshfeld_moment_muB": 0.0, "change_in_the_work_function_eV": -0.06, "adatom's_rough_share_of_the_motion_along_the_path": 0.0, "atoms_around_the_adatom_A": "Cu 0.00 0.00 0.00; Rh -1.33 -0.77 -2.00; Rh 0.00 1.54 -2.00; Rh 1.39 -0.80 -2.00; I -1.22 -2.31 0.23; I 1.39 2.21 0.23; Rh -2.62 1.51 -1.97; Rh 0.04 -3.12 -1.98; Rh 2.73 1.52 -1.98; I 3.37 -1.94 0.22"}, "other site 1": {"energy_over_the_lowest_site_eV": 0.059, "nearest_neighbours_A": "2 Rh at 2.53, 1 Rh at 2.58, 2 I at 2.59", "height_over_the_clean_slab's_outermost_atom_A": -0.12, "most_displaced_atom_of_the_slab": "I, by 1.60 Å, with its neighbours 1 Cu at 2.59, 1 Rh at 2.66, 1 Rh at 2.71, 1 Rh at 2.79 Å", "adatom's_Bader_charge_e": 0.25, "adatom's_Hirshfeld_moment_muB": 0.0, "change_in_the_work_function_eV": -0.09, "atoms_around_the_adatom_A": "Cu 0.00 0.00 0.00; Rh -1.34 0.78 -2.00; Rh 1.35 0.78 -2.00; Rh 0.00 -1.59 -2.04; I 2.57 -0.10 0.25; I -2.57 -0.10 0.24; Rh -2.68 -1.56 -1.98; Rh 2.68 -1.56 -1.98; Rh 0.00 3.06 -2.05; Rh 0.00 -0.02 -4.17"}}, "clean_surface": {"work_function_eV": {"PBEsol": 4.19, "r²SCAN+rVV10": 4.4, "RPBE": 4.24}, "largest_Hirshfeld_moment_of_an_atom_muB": {"PBEsol": 0.0, "r²SCAN+rVV10": 0.64, "RPBE": 0.0}}, "free_atom": {"moment_muB": {"PBEsol": 1.0, "r²SCAN+rVV10": 1.0, "RPBE": 1.0}}, "notes_on_the_results": {"doubts": ["The search in PBEsol ended with a site or path that DFT hadn't converged and that might change a barrier.", "The search in PBEsol stopped at its limit of paths or time, with rival routes untraced, so a barrier may be too high, and the direction that is called the easiest is only the easiest that was found.", "The clean slab is magnetic in r²SCAN+rVV10 (up to 0.64 μB on an atom), but not in PBEsol and RPBE. That magnetism may be an error of the functional, which its values then carry."]}, "run_times": ["r²SCAN+rVV10 relaxation of a bulk metal in the DFT code (1 atoms): 9 s on 8 vCPUs (AMD EPYC).", "r²SCAN+rVV10 relaxation of a clean slab (68 atoms): 1,479 s on 16 vCPUs (AMD EPYC).", "PBEsol relaxation of a bulk metal in the DFT code (1 atoms): 8 s on 8 vCPUs (AMD EPYC).", "PBEsol relaxation of a clean slab, 2 runs (68 atoms): 78 to 452 s each on 16 vCPUs (AMD EPYC).", "search for sites and paths on the learned potential PET-MAD-S v1.6.0 (69 atoms): 4,179 s on 8 vCPUs (Intel Xeon).", "PBEsol single points that steer the search in the DFT code, 30 runs (69 atoms): 39 to 462 s each on 16 vCPUs (AMD EPYC, AMD EPYC 9755, Intel Xeon, Intel Xeon 6975P-C).", "search for sites and paths on the learned potential PET-OMAD-S v1.0.0, corrected to the DFT points so far, 15 runs (69 atoms): 4,461 to 26,202 s each on 16 vCPUs (AMD EPYC, Intel Xeon).", "PBEsol points that settle a minimum, and its search for lower states, in the DFT code, 3 runs (69 atoms): 350 to 512 s each on 16 vCPUs (AMD EPYC 9755, Intel Xeon, Intel Xeon 6975P-C).", "PBEsol points that settle a saddle, and its search for lower states, in the DFT code, 17 runs (69 atoms): 275 to 1,079 s each on 16 vCPUs (AMD EPYC, Intel Xeon).", "PBEsol single points that steer the search in the DFT code, 11 runs (69 atoms): 10 to 23 s each on one H100.", "PBEsol points that settle a saddle, and its search for lower states, in the DFT code, 3 runs (69 atoms): 31 to 46 s each on one H100.", "PBEsol single point of a clean slab, with the search for lower states, in the DFT code (68 atoms): 427 s on 16 vCPUs (Intel Xeon).", "PBEsol states of a free atom in the DFT code (1 atoms): 11 s on 8 vCPUs (AMD EPYC).", "r²SCAN+rVV10 single point of a clean slab, with the search for lower states, in the DFT code (68 atoms): 652 s on 16 vCPUs (Intel Xeon).", "r²SCAN+rVV10 states of a free atom in the DFT code (1 atoms): 31 s on 8 vCPUs (AMD EPYC).", "r²SCAN+rVV10 points that settle a minimum, and its search for lower states, in the DFT code, 2 runs (69 atoms): 45 to 46 s each on one H100.", "r²SCAN+rVV10 points that settle a saddle, and its search for lower states, in the DFT code, 4 runs (69 atoms): 41 to 60 s each on one H100.", "RPBE relaxation of a bulk metal in the DFT code (1 atoms): 8 s on 8 vCPUs (AMD EPYC).", "RPBE relaxation of a clean slab, 2 runs (68 atoms): 100 to 345 s each on 16 vCPUs (AMD EPYC, AMD EPYC 9755).", "RPBE single point of a clean slab, with the search for lower states, in the DFT code (68 atoms): 593 s on 16 vCPUs (Intel Xeon 6975P-C).", "RPBE states of a free atom in the DFT code (1 atoms): 11 s on 8 vCPUs (AMD EPYC).", "RPBE points that settle a minimum, and its search for lower states, in the DFT code, 2 runs (69 atoms): 29 to 33 s each on one H100.", "RPBE points that settle a saddle, and its search for lower states, in the DFT code, 4 runs (69 atoms): 41 to 59 s each on one H100."]}